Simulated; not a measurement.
{"formula": "Pd5Cu2Al", "space_group": "Pbam", "property": "electric field gradients and quadrupole couplings", "method": {"name": "r²SCAN", "program": "our DFT code", "known_error": "In our tests on 74 crystals, 83 quadrupole couplings of various elements lay typically 10% from the measured ones, and within 25% four times in five, though small ones can be far off."}, "notes": ["The gradients are for atoms at rest. Vzz is the tensor's principal value of largest size. A coupling is the size of eQVzz/h, for the isotope's tabulated quadrupole moment Q (Stone, IAEA, INDC(NDS)-0833, 2021). A site's number counts its element's sites in the structure's order."], "caution": "Some of these results are doubtful; see the notes after them.", "structure": {"cell": {"a": 5.302, "b": 10.296, "c": 4.062}, "sites": [["Pd", "2a", 0, 0, 0], ["Pd", "4g", 0.0972, 0.2631, 0], ["Pd", "4h", 0.1798, 0.6107, 0.5], ["Cu", "4h", 0.1741, 0.8666, 0.5], ["Al", "2c", 0, 0.5, 0]], "relaxed_in": "r²SCAN", "starting_structure": "a calculated one from the Alexandria database"}, "values": {"sites": {"Pd1": {"Vzz_1e21_V_per_m2": 4.74, "asymmetry": 0.26, "isotope": "105Pd", "quadrupole_coupling_size_MHz": 75.6, "highest_NQR_line_MHz": 22.4}, "Pd2": {"Vzz_1e21_V_per_m2": 3.2, "asymmetry": 0.33, "isotope": "105Pd", "quadrupole_coupling_size_MHz": 51.0, "highest_NQR_line_MHz": 15.0}, "Pd3": {"Vzz_1e21_V_per_m2": -2.27, "asymmetry": 0.22, "isotope": "105Pd", "quadrupole_coupling_size_MHz": 36.2, "highest_NQR_line_MHz": 10.8}, "Cu": {"Vzz_1e21_V_per_m2": -0.79, "asymmetry": 0.97, "Vzz_axis": "at 52° to its shortest bond (to Pd)", "isotope": "63Cu", "quadrupole_coupling_size_MHz": 4.21, "highest_NQR_line_MHz": 2.41}, "Al": {"Vzz_1e21_V_per_m2": 1.27, "asymmetry": 0.51, "isotope": "27Al", "quadrupole_coupling_size_MHz": 4.49, "highest_NQR_line_MHz": 1.29}}}, "ground_state": {"method": "r²SCAN", "program": "our DFT code", "energy_above_hull_meV_per_atom": 8, "magnetic_order": "none"}, "notes_on_the_results": {"notes": ["At Cu, a coarser mesh of k-points changes the gradient by 8%.", "By Löwdin's projections, Cu's d orbitals hold 9.76 electrons, and dxy + dx²−y² − (dxz + dyz)/2 − dz² is −0.01, with z along the axis of Vzz. These counts move charge from anions to cations, so they compare only between sites with like neighbours, and to about 0.03 electron. A positive imbalance makes Vzz more positive, but uneven p orbitals, which aren't counted, often outweigh it.", "The gradient at Pd1, Pd2 and Pd3 is what is left of large parts that cancel. In our repeats of gradients over 0.3 × 10²¹ V/m² that passed our other checks, our DFT code's and VASP's sizes differed by over a quarter at 3 of 36 sites of Pd and 12 of 55 of Pt.", "At Pd1, Pd2, Pd3 and Al, a coarser mesh of k-points may change the gradient by up to a quarter, or by 0.04 × 10²¹ V/m² where it is small.", "Where the asymmetry is near 1, Vzz's sign and axis say little."]}, "run_times": {"this_property": ["Our DFT code, r²SCAN single point with electric field gradients, 2 runs (16 atoms): 14 s (400 k-points) and 25 s (864 k-points) on 16 vCPUs (AMD EPYC).", "Our DFT code, r²SCAN single point (16 atoms, 400 k-points): 27 s on 16 vCPUs (AMD EPYC).", "Together these used 18 vCPU-minutes."]}}